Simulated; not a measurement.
{"formula": "BaTi6O12", "space_group": "C2/m", "property": "effective masses", "method": {"name": "r²SCAN+U without spin–orbit coupling or phonons, as the bare bands' conductivity masses, averaged over each edge's carriers at 300 K", "program": "The DFT code and BoltzTraP2 26.3.1"}, "notes": ["A carrier's mass is the harmonic mean over directions.", "The distance to the next band is the least at one k-point, among the states within 0.1 eV of the edge.", "A density-of-states mass is that of one band with both spins which would hold as many carriers.", "The moments are held in their order, which a real crystal may have lost at 300 K. Another order, even of nearly the same energy, can halve or double a heavy mass.", "The calculated cell is nearly 3 copies of a smaller one. That folds the bands, so the next band can be the same one, brought from another wavevector.", "These masses can depend strongly on the U, and with the same U two codes differed by a quarter in one of our tests. Real carriers in such a crystal may hop as small polarons, which are left out.", "The remaining notes are on the crystal's structure and ground state.", "r²SCAN+U can choose the wrong magnetic order, or give one to a crystal that really has none.", "A U can give moments to a compound with one d electron that really has none, as it does the metal SrVO₃, and VO₂, whose ions really pair."], "caution": "Some of these results are doubtful; see the notes after them.", "structure": {"cell": {"a": 14.219, "b": 8.905, "c": 9.98, "beta": 133.34}, "sites": [["Ba", "4g", 0, 0.2232, 0], ["Ti", "4i", 0.1632, 0, 0.8194], ["Ti", "4i", 0.3518, 0, 0.5215], ["Ti", "8j", 0.1459, 0.1602, 0.4775], ["Ti", "8j", 0.1638, 0.3398, 0.8151], ["O", "4i", 0.1498, 0, 0.6159], ["O", "4i", 0.1579, 0, 0.3468], ["O", "4i", 0.1977, 0, 0.0514], ["O", "4i", 0.464, 0, 0.2843], ["O", "8j", 0.0402, 0.1669, 0.7252], ["O", "8j", 0.1554, 0.3345, 0.6151], ["O", "8j", 0.1621, 0.3373, 0.3589], ["O", "8j", 0.2076, 0.3379, 0.0552]], "relaxed_in": "r²SCAN+U (U = 1.4 eV on Ti)", "starting_structure": "a calculated one from the Materials Project"}, "values": {"electron_mass_mₑ": 7.3, "electron_masses_by_direction_mₑ": {"along b": 5.5, "at 20° from the normal to the ab plane": 6.8, "at 20° from a": 12}, "electron_density_of_states_mass_mₑ": 5.3, "effective_density_of_conduction_states_at_300_K_per_cm3": 3.1e+20, "distance_to_the_next_conduction_band_of_its_spin_eV": 0.0, "distance_to_the_conduction_bottom_of_the_other_spin_eV": 0.18, "hole_mass_mₑ": 7.4, "hole_masses_by_direction_mₑ": {"along b": 3.2, "at 16° from a": 17, "at 16° from the normal to the ab plane": 28}, "hole_density_of_states_mass_mₑ": 8.1, "effective_density_of_valence_states_at_300_K_per_cm3": 5.8e+20, "distance_to_the_next_valence_band_of_its_spin_eV": 0.0, "distance_to_the_valence_top_of_the_other_spin_eV": 2.88}, "ground_state": {"method": "r²SCAN+U", "program": "dft", "energy_above_hull_meV_per_atom": 0, "magnetic_order": "ferromagnetic", "kind_of_order_is_decided_in_this_method": false}, "notes_on_the_results": {"notes": ["The gap of these bands, 0.58 eV, is well under HSE06's, 1.18, but HSE06 can overstate the gaps of such compounds, so either may be the nearer.", "The real crystal may be a metal, without these band edges.", "The remaining notes are on the crystal's structure and ground state.", "The magnetic order is undecided, since the lowest states are too close to rank with confidence."], "on_the_method": {"known_error": "We have no test on magnets or on bands as narrow as its electrons' and holes', whose masses depend strongly on the functional and the U, and whose real carriers often hop as small polarons."}}, "run_times": {"this_property": ["r²SCAN+U single point with band energies, 6 runs (38 atoms, 96 k-points, spin-polarised): from 34 s (bands at 1 k-point) to 4.9 min (bands at 320 k-points) on 16 vCPUs (AMD EPYC), summing to 15 min.", "BoltzTraP2, band interpolation and Boltzmann transport (38 atoms, 17 bands, 512 irreducible k-points): 9 s on 4 vCPUs (AMD EPYC).", "Together these used 4.0 vCPU-hours."]}}